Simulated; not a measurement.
{"formula": "Li2MnPuSe4", "space_group": "P2/m", "property": "Bader charges", "method": {"name": "r²SCAN, with Bader's analysis of the density", "program": "our DFT code", "known_error": "In our tests on over 100 crystals, our DFT code's and VASP's mean charges of an element differed by 0.01 e in the median, and by about 0.3 e at most, in perchlorates, where our DFT code's match a calculation with all the electrons."}, "notes": ["A Bader charge is not an oxidation state: in a salt it's usually smaller, and in an alloy it also counts how the atoms share the space.", "Our own script averages the atoms' charges, and gives any maximum of the density on a bond between two like atoms of a non-metal or metalloid to those atoms.", "Electrons between the atoms, as in an electride, count as an atom's unless the density has a maximum there.", "The values leave out spin–orbit coupling.", "The remaining notes are on the crystal's structure and ground state.", "A partly filled 5f shell has several states in r²SCAN, and a calculation can end in one that is up to 0.1 eV per atom above the lowest, with another gap and another ranking of the magnetic orders.", "r²SCAN puts the filled 5f levels of plutonium too high and the empty ones too low, which can close a gap, and then makes its magnetic order unreliable.", "Without a U, r²SCAN can turn an insulating sulfide or selenide with moments into a metal, as r²SCAN did GaV₄S₈ in our tests, though most such metals had no gap in HSE06 either.", "r²SCAN can give a metal moments that are too large, or that the real one lacks, and can choose the wrong order."], "caution": "The crystal's structure or ground state is in some doubt; see the notes after the results.", "values": {"mean_charges_e": {"Li": 0.9, "Mn": 1.21, "Pu": 1.8, "Se": -1.2}, "mean_basin_volumes_Å3": {"Li": 4.0, "Mn": 12.7, "Pu": 19.7, "Se": 33.5}}, "structure": {"cell": {"a": 6.757, "b": 4.012, "c": 6.798, "beta": 109.1}, "sites": [["Li", "1a", 0, 0, 0], ["Li", "1e", 0.5, 0.5, 0], ["Mn", "1f", 0, 0.5, 0.5], ["Pu", "1g", 0.5, 0, 0.5], ["Se", "2m", 0.2346, 0, 0.7406], ["Se", "2n", 0.2416, 0.5, 0.2475]], "relaxed_in": "r²SCAN", "starting_structure": "a calculated one from the Alexandria database"}, "ground_state": {"method": "r²SCAN", "program": "our DFT code", "energy_above_hull_meV_per_atom": 21, "magnetic_order": "ferromagnetic"}, "notes_on_the_results": {"notes": ["The remaining notes are on the crystal's structure and ground state.", "The ground state's moments on plutonium are the spins alone, without the orbital moments that spin–orbit coupling brings. The real moments on plutonium, and their order, may be quite different, or they may vanish.", "Spin–orbit coupling takes the ground state's density of states at the Fermi level from 0.37 to 0.48 per eV per atom."]}, "run_times": {"this_property": ["Our DFT code, r²SCAN single point with Bader charges (8 atoms, 576 k-points, spin-polarised): 1.7 min on 16 vCPUs (Intel Xeon)."]}}